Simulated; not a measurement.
{"material": "amorphous Si₅₇Al₃₂B₁₁ oxide", "family": "silicate glasses and oxynitrides", "design": {"base": "Si", "second": "Al", "second_percent": 32, "third": "B", "third_percent": 11, "fourth": null, "fourth_percent": 0, "nitrogen": 0}, "nominal_atomic_percent": {"Al": 11.49, "B": 3.95, "O": 64.09, "Si": 20.47}, "method": "One cell of this glass, which learned potentials quenched from the melt and DFT then relaxed. One cell's values scatter about the glass's. Springs kept the hot anions from pairing. So fast a quench leaves more disorder than a real glass has, and the composition may really crystallise or unmix. VASP then calculated the cells in r²SCAN+rVV10 at one k-point, without spin. A cell counts as relaxed if no force is over 0.15 eV/Å. A learned potential proposes how the ions follow a strain or a field, and directions in which it slides are pinned. That can leave one cell's modulus a fifth too high. The moduli are Voigt's averages, an upper bound. Neighbours are counted within 1.32 times the cation's usual distance to its three nearest anions, and their means are over the cations. The mean bond length averages each kind of bond's median. The formation energy is from the elements' crystals and molecules, whose runs had their own cutoff and k-meshes, with no correction. The electrons' responses are plain r²SCAN's. The spectrum is of independent electrons on a finer mesh, with the empty bands raised by HSE06's shift. Tauc's line is fitted where α is 30,000 to 200,000 per cm, and no gap is given where it ends well below the cells' lowest transitions. The index is at 633 nm, from ε∞ in a finite field, with that spectrum's dispersion.", "check_against_measurements": {"summary": "Against measurements on dense films and bulk glasses of oxides and oxynitrides, this method's mean error, and its root-mean-square error in a change, were: density 1% low and 5% (45 cases); Young's modulus 18% low and 21% (29 cases); index 1% high and 3% (34 cases); dielectric constant κ 3% low and 37% (76 cases); Tauc gap 13% low and 23% (31 cases, and 1 with no value). Over amorphous materials of all sorts, they were 1% high and 2% for 50 bond lengths, and 1% high and 13% for 53 coordination numbers. No formation energy or thermal conductivity was compared.", "properties": {"density": {"bar": "met", "least_change_taken_as_resolved": "12%"}, "Young's modulus": {"bar": "missed, with an error in a change of 21% (23% among films), against a bar of 11% and 64% for predicting no change", "least_change_taken_as_resolved": "26%"}, "refractive index": {"bar": "missed, with an error in a change of 4.1% among films, against a bar of 3.5% and 19% for predicting no change", "least_change_taken_as_resolved": "7%"}, "dielectric constant κ": {"bar": "missed, with an error in a change of 37% (45% among films), against a bar of 15% and 90% for predicting no change", "least_change_taken_as_resolved": "57%"}, "Tauc gap": {"bar": "missed, with an error in a change of 23%, against a bar of 9% and 39% for predicting no change", "least_change_taken_as_resolved": "26%"}, "mean bond length": {"bar": "missed, with an error in a change of 2.7% among films, against a bar of 2% and 22% for predicting no change", "least_change_taken_as_resolved": "4%"}, "mean coordination number": {"bar": "missed, with an error in a change of 13% (15% among films), against a bar of 10% and 69% for predicting no change", "least_change_taken_as_resolved": "17%"}}}, "atoms_in_the_cell": {"Al": 12, "B": 4, "O": 66, "Si": 21}, "density_g_per_cm3": 2.309, "youngs_modulus_gpa": 69.336, "mean_coordination": 3.892, "mean_bond_length_angstrom": 1.64, "formation_energy_ev_per_atom": -2.954, "static_dielectric_constant": 4.32, "refractive_index": 1.498, "tauc_gap_ev": 6.546, "bulk_modulus_gpa": 42.846, "shear_modulus_gpa": 28.179, "electronic_dielectric_constant": 2.218, "hse06_gap_between_levels_at_gamma_ev": 6.105, "failures": [], "structure_from_the_learned_potential": {"cubic_cell_side_angstrom": 11.322, "positions_angstrom": {"Al": [[9.188, 4.29, 11.232], [6.986, 2.893, 1.61], [2.875, 2.907, 9.672], [5.287, 8.628, 10.43], [7.834, 2.974, 5.834], [10.895, 5.649, 2.031], [4.046, 5.47, 5.472], [5.377, 7.576, 3.309], [2.611, 1.329, 2.726], [9.431, 2.56, 2.754], [5.56, 6.925, 7.769], [9.703, 4.682, 4.425]], "B": [[0.395, 2.046, 6.407], [4.63, 11.06, 1.886], [1.697, 0.233, 10.135], [11.293, 0.99, 8.522]], "O": [[9.485, 6.666, 2.056], [6.767, 5.847, 8.671], [3.069, 2.744, 7.959], [3.755, 3.631, 5.639], [0.657, 9.922, 6.319], [5.048, 10.354, 10.511], [2.392, 2.838, 3.498], [1.395, 0.192, 2.644], [11.244, 8.358, 10.396], [10.344, 1.166, 2.361], [0.316, 2.088, 7.768], [2.262, 5.253, 4.833], [4.361, 3.453, 10.346], [7.006, 3.347, 9.59], [8.881, 8.173, 4.118], [1.77, 10.274, 10.519], [10.44, 4.163, 2.913], [3.68, 10.639, 8.314], [6.282, 10.433, 6.527], [4.793, 1.368, 6.476], [8.137, 4.049, 7.192], [4.283, 6.097, 6.993], [6.841, 7.888, 10.294], [7.613, 1.681, 2.753], [8.679, 3.28, 1.227], [6.529, 7.83, 6.68], [11.018, 7.903, 7.725], [10.523, 11.318, 7.989], [9.167, 7.095, 9.293], [5.939, 0.536, 4.372], [1.049, 3.076, 5.782], [1.747, 8.457, 1.051], [2.171, 8.477, 7.897], [4.676, 8.186, 8.758], [6.871, 7.25, 2.475], [6.175, 2.095, 0.364], [7.999, 5.512, 10.999], [6.336, 4.276, 2.417], [7.459, 1.412, 6.393], [9.437, 10.256, 5.724], [5.535, 3.731, 7.554], [9.115, 3.045, 4.623], [5.81, 8.881, 4.339], [1.283, 7.541, 5.532], [0.285, 5.944, 9.349], [5.284, 5.92, 4.248], [11.214, 1.004, 5.686], [0.56, 0.87, 9.755], [3.754, 10.049, 1.681], [8.095, 5.62, 4.045], [11.125, 10.305, 0.918], [4.14, 1.001, 2.111], [0.778, 6.407, 3.034], [8.115, 10.574, 3.459], [6.495, 3.749, 5.009], [10.914, 5.047, 0.389], [1.502, 3.737, 10.253], [2.914, 0.974, 10.123], [5.331, 1.312, 9.274], [4.16, 8.981, 6.314], [5.991, 10.878, 1.979], [4.187, 7.903, 0.178], [3.763, 7.646, 2.722], [10.671, 10.058, 3.454], [10.115, 3.737, 9.851], [10.886, 5.598, 5.258]], "Si": [[8.334, 7.057, 3.066], [11.184, 11.132, 2.337], [4.339, 0.085, 9.581], [5.768, 9.021, 5.915], [3.645, 9.094, 7.824], [6.539, 4.85, 3.875], [9.267, 9.741, 4.18], [0.764, 9.302, 0.083], [10.764, 7.329, 9.223], [6.94, 4.204, 8.224], [2.256, 3.569, 4.884], [10.724, 10.928, 6.407], [5.708, 2.586, 10.262], [0.867, 6.288, 4.614], [4.341, 2.798, 7.025], [0.94, 8.423, 6.85], [7.754, 6.652, 9.931], [3.354, 8.482, 1.41], [0.144, 4.558, 10.194], [6.152, 0.612, 5.972], [6.911, 0.243, 3.121]]}}, "structure_relaxed_by_dft": {"cubic_cell_side_angstrom": 11.313, "positions_angstrom": {"Al": [[9.188, 4.286, 11.228], [6.987, 2.889, 1.608], [2.876, 2.911, 9.664], [5.271, 8.618, 10.425], [7.838, 2.973, 5.829], [10.904, 5.646, 2.017], [4.042, 5.463, 5.467], [5.368, 7.556, 3.309], [2.608, 1.313, 2.728], [9.43, 2.557, 2.755], [5.544, 6.915, 7.776], [9.702, 4.684, 4.407]], "B": [[0.374, 2.065, 6.41], [4.63, 11.046, 1.877], [1.683, 0.25, 10.141], [11.266, 1.013, 8.529]], "O": [[9.485, 6.65, 2.065], [6.759, 5.839, 8.667], [3.073, 2.726, 7.956], [3.751, 3.63, 5.643], [0.668, 9.926, 6.306], [5.024, 10.343, 10.519], [2.392, 2.809, 3.516], [1.399, 0.176, 2.615], [11.237, 8.347, 10.372], [10.329, 1.153, 2.363], [0.277, 2.119, 7.773], [2.268, 5.25, 4.82], [4.367, 3.466, 10.327], [7.007, 3.343, 9.586], [8.866, 8.161, 4.122], [1.759, 10.279, 10.519], [10.448, 4.159, 2.899], [3.67, 10.641, 8.314], [6.287, 10.418, 6.524], [4.801, 1.362, 6.475], [8.142, 4.045, 7.189], [4.269, 6.098, 6.988], [6.823, 7.879, 10.279], [7.611, 1.683, 2.756], [8.678, 3.278, 1.23], [6.518, 7.814, 6.688], [11.001, 7.907, 7.699], [10.519, 11.309, 7.996], [9.151, 7.098, 9.275], [5.935, 0.527, 4.366], [1.036, 3.094, 5.787], [1.741, 8.446, 1.046], [2.166, 8.476, 7.893], [4.667, 8.188, 8.753], [6.861, 7.244, 2.467], [6.17, 2.088, 0.369], [7.997, 5.507, 10.99], [6.33, 4.266, 2.415], [7.469, 1.407, 6.376], [9.43, 10.239, 5.73], [5.538, 3.734, 7.541], [9.112, 3.05, 4.612], [5.808, 8.858, 4.338], [1.302, 7.538, 5.525], [0.272, 5.937, 9.313], [5.286, 5.911, 4.249], [11.193, 1.014, 5.689], [0.557, 0.899, 9.758], [3.759, 10.023, 1.69], [8.087, 5.61, 4.038], [11.096, 10.281, 0.913], [4.13, 1.0, 2.086], [0.796, 6.408, 3.016], [8.112, 10.563, 3.462], [6.491, 3.742, 5.014], [10.904, 5.056, 0.373], [1.5, 3.738, 10.232], [2.911, 0.987, 10.128], [5.332, 1.309, 9.269], [4.158, 8.984, 6.308], [5.996, 10.867, 1.968], [4.184, 7.878, 0.189], [3.747, 7.623, 2.735], [10.667, 10.034, 3.455], [10.096, 3.733, 9.837], [10.886, 5.601, 5.233]], "Si": [[8.324, 7.05, 3.063], [11.171, 11.109, 2.333], [4.324, 0.095, 9.586], [5.768, 9.007, 5.914], [3.638, 9.096, 7.818], [6.534, 4.837, 3.875], [9.261, 9.728, 4.186], [0.757, 9.291, 0.078], [10.749, 7.326, 9.195], [6.941, 4.197, 8.219], [2.25, 3.568, 4.89], [10.715, 10.924, 6.413], [5.707, 2.586, 10.258], [0.885, 6.29, 4.599], [4.344, 2.793, 7.019], [0.943, 8.425, 6.836], [7.743, 6.645, 9.919], [3.344, 8.462, 1.419], [0.141, 4.555, 10.165], [6.157, 0.606, 5.967], [6.911, 0.242, 3.115]]}}, "run_times": ["melt and quench on the learned potential PET-MAD-S 1.6 (with VASP's single points, to correct its pressure), 6 runs (103 atoms): 4,084 to 7,631 s each on 4 vCPUs (AMD EPYC, Intel Xeon).", "r²SCAN+rVV10 relaxation in VASP, 6 runs (103 atoms): 246 to 822 s each on 16 vCPUs (AMD EPYC, Intel Xeon).", "r²SCAN response to a field in VASP, 4 runs (103 atoms): 1,261 to 1,717 s each on 16 vCPUs (AMD EPYC).", "r²SCAN+rVV10 force constants in VASP, 4 runs (103 atoms): 401 to 681 s each on 16 vCPUs (AMD EPYC, Intel Xeon).", "r²SCAN+rVV10 elastic constants in VASP, 6 runs (103 atoms): 692 to 1,463 s each on 16 vCPUs (AMD EPYC, Intel Xeon).", "HSE06 levels in VASP, 4 runs (103 atoms): 130 to 157 s each on 16 vCPUs (AMD EPYC, Intel Xeon).", "r²SCAN optical spectrum in VASP, 4 runs (103 atoms): 438 to 740 s each on 16 vCPUs (AMD EPYC).", "r²SCAN response to a field in VASP (again, by damped steps, as the Born charges had missed their sum rule) (103 atoms): 1,756 s on 16 vCPUs (AMD EPYC)."]}